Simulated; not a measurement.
{"series": "Crystals in Pnma with 4 Ge, 4 Ti and 4 X in the primitive cell: Hall coefficients", "what_changes": "the element X, and at times its site or the structure's type", "about": "These values are gathered from the members' own records, and the series may have further members that aren't given here. A pair of members is compared in the methods that have both. The methods disagree on it if two put it in opposite orders, each by more than any stated margin, and it's otherwise too close to tell if one is within that margin. Signs are counted likewise. A percentage is null where the mean size is within the margin. Agreement between methods doesn't show that they're right.", "quantities": [{"quantity": "the mean weak-field Hall coefficient at 295 K, for equal mean free paths, in 1e-10 m³/C", "methods_and_checks": ["Plane-wave PAW DFT, on perfect crystals at zero pressure, some of which may really be disordered, or stable only at another pressure or temperature. The main method is r²SCAN. Every method takes the main one's 0 K lattice. The transport is semiclassical, and the scattering isn't calculated: all states are assumed to have equal paths. The mean is a third of the Hall tensor's trace, and is negative for electrons. Our Hall coefficients missed their lab check, which was fixed beforehand for equal paths. In 15 nonmagnetic compounds at room temperature, two of them silicides and none an aluminide, the main method's differed from the measured ones by a median 59%, with one sign wrong, and 5 of 14 elements' signs were wrong too. For equal times the compounds' differed by 57%, with no sign wrong. With the phonons' own scattering they differed by 39%, with no sign wrong, in the 14 that gave a value. Most of the measurements are of films or were read off figures, and three doubtful ones were left out. Other studies of three of our worst misses, which we looked for only afterwards, differ from those used by up to tenfold and lie nearer to ours, so these figures may overstate our errors up to twofold."], "members": [{"member": "TiNiGe (Pnma)", "note": "In HSE06 its Fermi surface is small, so a slight shift of its bands or slight doping could change these values greatly. In r²SCAN its bands' parts of the mean Hall coefficient for equal paths nearly cancel, so unequal scattering could change even its sign. In r²SCAN its ρλ differs 2.3-fold between directions, so a polycrystal's Hall coefficient can lie far from this mean.", "r²SCAN": -9.41, "PBEsol": -9.7, "LAK": -10.0, "HSE06": -27.0, "r²SCAN with spin–orbit coupling": -9.15}, {"member": "TiCuGe (Pnma)", "note": "In HSE06 the program warned of a possible lower state, with a gap or unpaired spins, though true metals can get that warning too. None was searched for.", "r²SCAN": 2.22, "PBEsol": 2.4, "LAK": 2.42, "HSE06": 2.49, "r²SCAN with spin–orbit coupling": 2.21}, {"member": "TiPdGe (Pnma)", "note": "In r²SCAN, LAK, HSE06 and r²SCAN with spin–orbit coupling its Fermi surface is small, so a slight shift of its bands or slight doping could change these values greatly. In HSE06 the program found a gap on its coarse mesh, and warned that it may be false. In r²SCAN its bands' parts of the mean Hall coefficient for equal paths nearly cancel, so unequal scattering could change even its sign.", "r²SCAN": 44.1, "PBEsol": 34.7, "LAK": 48.2, "HSE06": 81.1, "r²SCAN with spin–orbit coupling": 43.8}, {"member": "TiIrGe (Pnma)", "note": "In HSE06 the program warned of a possible lower state, with a gap or unpaired spins, though true metals can get that warning too. None was searched for. In r²SCAN its bands' parts of the mean Hall coefficient for equal paths nearly cancel, so unequal scattering could change even its sign.", "r²SCAN": -0.503, "PBEsol": -0.604, "LAK": -0.512, "HSE06": -0.349, "r²SCAN with spin–orbit coupling": -1.24}], "agreement": {"margin": 0.05, "all methods": {"on_each_member's_sign": {"agree": 4, "disagree": 0}, "on_each_pair's_order": {"agree": 6, "disagree": 0}}, "PBEsol against r²SCAN": {"on_each_member's_sign": {"agree": 4, "disagree": 0}, "on_each_pair's_order": {"agree": 6, "disagree": 0}, "mean_difference": -2.4, "mean_absolute_difference_as_percent_of_the_mean_size": 17.7, "mean_absolute_difference_in_changes_between_members_as_percent_of_their_mean_size": 17.7}, "LAK against r²SCAN": {"on_each_member's_sign": {"agree": 4, "disagree": 0}, "on_each_pair's_order": {"agree": 6, "disagree": 0}, "mean_difference": 0.925, "mean_absolute_difference_as_percent_of_the_mean_size": 8.7, "mean_absolute_difference_in_changes_between_members_as_percent_of_their_mean_size": 8.7}, "HSE06 against r²SCAN": {"on_each_member's_sign": {"agree": 4, "disagree": 0}, "on_each_pair's_order": {"agree": 6, "disagree": 0}, "mean_difference": 4.96, "mean_absolute_difference_as_percent_of_the_mean_size": 97.8, "mean_absolute_difference_in_changes_between_members_as_percent_of_their_mean_size": 100.4}, "r²SCAN with spin–orbit coupling against r²SCAN": {"on_each_member's_sign": {"agree": 4, "disagree": 0}, "on_each_pair's_order": {"agree": 6, "disagree": 0}, "mean_difference": -0.197, "mean_absolute_difference_as_percent_of_the_mean_size": 2.3, "mean_absolute_difference_in_changes_between_members_as_percent_of_their_mean_size": 2.0}}}, {"quantity": "the mean weak-field Hall coefficient at 295 K, for equal relaxation times, in 1e-10 m³/C", "methods_and_checks": ["Plane-wave PAW DFT, on perfect crystals at zero pressure, some of which may really be disordered, or stable only at another pressure or temperature. The main method is r²SCAN. Every method takes the main one's 0 K lattice. The transport is semiclassical, and the scattering isn't calculated: all states are assumed to have equal times. The mean is a third of the Hall tensor's trace, and is negative for electrons. Our Hall coefficients missed their lab check, which was fixed beforehand for equal paths. In 15 nonmagnetic compounds at room temperature, two of them silicides and none an aluminide, the main method's differed from the measured ones by a median 59%, with one sign wrong, and 5 of 14 elements' signs were wrong too. For equal times the compounds' differed by 57%, with no sign wrong. With the phonons' own scattering they differed by 39%, with no sign wrong, in the 14 that gave a value. Most of the measurements are of films or were read off figures, and three doubtful ones were left out. Other studies of three of our worst misses, which we looked for only afterwards, differ from those used by up to tenfold and lie nearer to ours, so these figures may overstate our errors up to twofold."], "members": [{"member": "TiNiGe (Pnma)", "note": "In HSE06 its Fermi surface is small, so a slight shift of its bands or slight doping could change these values greatly. In r²SCAN its bands' parts of the mean Hall coefficient for equal paths nearly cancel, so unequal scattering could change even its sign. In r²SCAN its ρλ differs 2.3-fold between directions, so a polycrystal's Hall coefficient can lie far from this mean.", "r²SCAN": -18.3, "PBEsol": -17.6, "LAK": -22.6, "HSE06": -39.5, "r²SCAN with spin–orbit coupling": -15.3}, {"member": "TiCuGe (Pnma)", "note": "In HSE06 the program warned of a possible lower state, with a gap or unpaired spins, though true metals can get that warning too. None was searched for.", "r²SCAN": 3.45, "PBEsol": 3.58, "LAK": 3.57, "HSE06": 3.53, "r²SCAN with spin–orbit coupling": 3.48}, {"member": "TiPdGe (Pnma)", "note": "In r²SCAN, LAK, HSE06 and r²SCAN with spin–orbit coupling its Fermi surface is small, so a slight shift of its bands or slight doping could change these values greatly. In HSE06 the program found a gap on its coarse mesh, and warned that it may be false. In r²SCAN its bands' parts of the mean Hall coefficient for equal paths nearly cancel, so unequal scattering could change even its sign.", "r²SCAN": 25.5, "PBEsol": 6.9, "LAK": 27.6, "HSE06": 96.6, "r²SCAN with spin–orbit coupling": 29.6}, {"member": "TiIrGe (Pnma)", "note": "In HSE06 the program warned of a possible lower state, with a gap or unpaired spins, though true metals can get that warning too. None was searched for. In r²SCAN its bands' parts of the mean Hall coefficient for equal paths nearly cancel, so unequal scattering could change even its sign.", "r²SCAN": -0.132, "PBEsol": -0.044, "LAK": -0.306, "HSE06": -0.342, "r²SCAN with spin–orbit coupling": -0.657}], "agreement": {"margin": 0.05, "all methods": {"on_each_member's_sign": {"agree": 3, "disagree": 0, "too_close_to_tell": 1}, "on_each_pair's_order": {"agree": 6, "disagree": 0}}, "PBEsol against r²SCAN": {"on_each_member's_sign": {"agree": 3, "disagree": 0, "too_close_to_tell": 1}, "on_each_pair's_order": {"agree": 6, "disagree": 0}, "mean_difference": -4.42, "mean_absolute_difference_as_percent_of_the_mean_size": 41.2, "mean_absolute_difference_in_changes_between_members_as_percent_of_their_mean_size": 42.9}, "LAK against r²SCAN": {"on_each_member's_sign": {"agree": 4, "disagree": 0}, "on_each_pair's_order": {"agree": 6, "disagree": 0}, "mean_difference": -0.563, "mean_absolute_difference_as_percent_of_the_mean_size": 14.1, "mean_absolute_difference_in_changes_between_members_as_percent_of_their_mean_size": 14.4}, "HSE06 against r²SCAN": {"on_each_member's_sign": {"agree": 4, "disagree": 0}, "on_each_pair's_order": {"agree": 6, "disagree": 0}, "mean_difference": 12.4, "mean_absolute_difference_as_percent_of_the_mean_size": 195.4, "mean_absolute_difference_in_changes_between_members_as_percent_of_their_mean_size": 205.4}, "r²SCAN with spin–orbit coupling against r²SCAN": {"on_each_member's_sign": {"agree": 4, "disagree": 0}, "on_each_pair's_order": {"agree": 6, "disagree": 0}, "mean_difference": 1.65, "mean_absolute_difference_as_percent_of_the_mean_size": 16.2, "mean_absolute_difference_in_changes_between_members_as_percent_of_their_mean_size": 12.5}}}, {"quantity": "the transverse magnetoresistance at 295 K, in 10 T and for a path of 10 nm, in %", "methods_and_checks": ["Plane-wave PAW DFT, on perfect crystals at zero pressure, some of which may really be disordered, or stable only at another pressure or temperature. The main method is r²SCAN. Every method takes the main one's 0 K lattice. The transport is semiclassical, and the scattering isn't calculated: all states are assumed to have equal paths. It's a mean over three axes at right angles, and has no lab check."], "members": [{"member": "TiNiGe (Pnma)", "note": "In HSE06 its Fermi surface is small, so a slight shift of its bands or slight doping could change these values greatly.", "r²SCAN": 3.1, "PBEsol": 3.2, "LAK": 3.3, "HSE06": 4.6, "r²SCAN with spin–orbit coupling": 4.5}, {"member": "TiCuGe (Pnma)", "note": "In HSE06 the program warned of a possible lower state, with a gap or unpaired spins, though true metals can get that warning too. None was searched for.", "r²SCAN": 1.8, "PBEsol": 1.8, "LAK": 1.7, "HSE06": 1.7, "r²SCAN with spin–orbit coupling": 2.4}, {"member": "TiPdGe (Pnma)", "note": "In r²SCAN, LAK, HSE06 and r²SCAN with spin–orbit coupling its Fermi surface is small, so a slight shift of its bands or slight doping could change these values greatly. In HSE06 the program found a gap on its coarse mesh, and warned that it may be false.", "r²SCAN": 5.8, "PBEsol": 4.8, "LAK": 6.0, "HSE06": 8.3, "r²SCAN with spin–orbit coupling": 6.2}, {"member": "TiIrGe (Pnma)", "note": "In HSE06 the program warned of a possible lower state, with a gap or unpaired spins, though true metals can get that warning too. None was searched for.", "r²SCAN": 0.96, "PBEsol": 0.98, "LAK": 0.96, "HSE06": 0.87, "r²SCAN with spin–orbit coupling": 1.4}], "agreement": {"margin": 0.01, "all methods": {"on_each_member's_sign": {"agree": 4, "disagree": 0}, "on_each_pair's_order": {"agree": 6, "disagree": 0}}, "PBEsol against r²SCAN": {"on_each_member's_sign": {"agree": 4, "disagree": 0}, "on_each_pair's_order": {"agree": 6, "disagree": 0}, "mean_difference": -0.22, "mean_absolute_difference_as_percent_of_the_mean_size": 9.6, "mean_absolute_difference_in_changes_between_members_as_percent_of_their_mean_size": 21.0}, "LAK against r²SCAN": {"on_each_member's_sign": {"agree": 4, "disagree": 0}, "on_each_pair's_order": {"agree": 6, "disagree": 0}, "mean_difference": 0.075, "mean_absolute_difference_as_percent_of_the_mean_size": 4.3, "mean_absolute_difference_in_changes_between_members_as_percent_of_their_mean_size": 7.0}, "HSE06 against r²SCAN": {"on_each_member's_sign": {"agree": 4, "disagree": 0}, "on_each_pair's_order": {"agree": 6, "disagree": 0}, "mean_difference": 0.953, "mean_absolute_difference_as_percent_of_the_mean_size": 35.9, "mean_absolute_difference_in_changes_between_members_as_percent_of_their_mean_size": 59.4}, "r²SCAN with spin–orbit coupling against r²SCAN": {"on_each_member's_sign": {"agree": 4, "disagree": 0}, "on_each_pair's_order": {"agree": 6, "disagree": 0}, "mean_difference": 0.71, "mean_absolute_difference_as_percent_of_the_mean_size": 24.4, "mean_absolute_difference_in_changes_between_members_as_percent_of_their_mean_size": 20.0}}}]}